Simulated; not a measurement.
{"formula": "Ti8CN4", "space_group": "R-3m", "property": "surface energy and work function", "of": {"face": "(1 0 -1 1)", "terminations": ["2 N, with 4 Ti at 1.24 Å beneath it as cut", "4 Ti, with CN2 at 1.21 Å beneath it as cut"]}, "method": {"name": "r²SCAN on a slab", "program": "dft", "known_error": "In our r²SCAN tests, work functions were 0.2 eV too low on average and up to 0.7 (37 faces of 16 crystals), and five elements' mean surface energies within 21% of measurement; compounds' are untested."}, "notes": ["The surface stress is rough: in our test on one face of a metal, it went from 0.8 to 1.9 N/m with the mesh and the thickness.", "The cut breaks 38.7 Ti–Ti (2.92 to 3.11 Å) and 19.3 Ti–N (2.07 to 2.11 Å) bonds per nm², for the two new faces together.", "The slab's two sides differ, so its energy and stress are their means, and any pair of numbers is in the order of the terminations.", "The slab is bare and stoichiometric. A learned potential (PET-OMat) chose its cut and starting positions, from which r²SCAN relaxed it, with its middle held. A reconstruction may have been missed, and no other thickness was tried."], "values": {"mean_surface_energy_J_per_m2": 2.99, "work_function_eV": [5.18, 4.71], "mean_tensile_surface_stress_averaged_over_directions_N_per_m": 0.0, "outer_atoms_move_out_from_slab_middle_A": [{"N": {"least": -0.28, "greatest": -0.17}}, {"Ti": -0.04}]}, "structure": {"cell": {"a": 5.98, "c": 14.677}, "sites": [["Ti", "6c", 0, 0, 0.2457], ["Ti", "18h", 0.1637, 0.8363, 0.0871], ["C", "3a", 0, 0, 0], ["N", "3b", 0, 0, 0.5], ["N", "9d", 0.5, 0, 0.5]], "relaxed_in": "r²SCAN", "starting_structure": "a calculated one from the Alexandria database", "slab": {"atoms": 39, "thickness_A": 14.7, "surface_cell": {"a": 5.99, "b": 5.99, "gamma": 120.1}}}, "ground_state": {"method": "r²SCAN", "program": "dft", "energy_above_hull_meV_per_atom": 31, "magnetic_order": "none"}, "notes_on_the_results": {"notes": ["Another cut of this face gives 2.85 J/m²."]}, "run_times": {"this_property": ["The learned potential PET-OMat, first guess at the structure, which DFT may not use (13 atoms): 11 s on 4 vCPUs (AMD EPYC).", "The learned potential PET-OMat, screening and relaxations of candidate slabs, 3 runs (at most 112 atoms): from 46 s (1 face) to 3.8 min (13 faces) on 16 vCPUs (AMD EPYC), summing to 5.8 min.", "r²SCAN relaxation in a fixed cell, 5 runs (cell with vacuum): from 42 s (39 atoms, 49 k-points, 5 steps) to 2.0 min (78 atoms, 28 k-points, 6 steps) on 16 vCPUs (AMD EPYC), summing to 6.1 min.", "r²SCAN single point, 10 runs: from 23 s (13 atoms, 1,400 k-points) to 2.2 min (78 atoms, 60 k-points, cell with vacuum) on 16 vCPUs (AMD EPYC), summing to 11 min.", "Together these used 6.2 vCPU-hours.", "These runs were for 5 cuts of its faces together."]}}